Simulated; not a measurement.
{"formula": "Mg4(CN2)N2", "space_group": "Pnma", "property": "spin–orbit splittings at the band edges", "method": {"name": "r²SCAN with spin–orbit coupling", "program": "dft", "known_error": "In our tests on 11 semiconductors with no atom heavier than tellurium, r²SCAN's split-off energies were typically 5% under the measured ones (in Carrier and Wei, arXiv:cond-mat/0403409), while its gaps are usually too narrow, and its spin splittings have had only one test against measurement (Sakano et al., arXiv:1205.3005)."}, "notes": ["The bands, and so the gap, were made self-consistent with spin–orbit coupling, with no atom moved.", "The crystal has an inversion, which with time reversal keeps every level twofold, so no band's spins are split.", "The remaining notes are on the crystal's structure and ground state.", "The gap in r²SCAN is typically 20 to 30% too narrow, by our tests."], "values": {"r²SCAN_gap_without_the_coupling_eV": 2.54, "r²SCAN_gap_with_the_coupling_eV": 2.54, "valence_top_at": "Γ", "conduction_bottom_at": "Γ", "valence_spin_splitting_meV": 0, "valence_spin_splitting_coefficient_α_eV_Å": 0, "conduction_spin_splitting_meV": 0, "conduction_spin_splitting_coefficient_α_eV_Å": 0}, "structure": {"cell": {"a": 10.144, "b": 3.172, "c": 12.455}, "sites": [["Mg", "4c", 0.1062, 0.25, 0.0495], ["Mg", "4c", 0.1451, 0.25, 0.6376], ["Mg", "4c", 0.3641, 0.25, 0.3405], ["Mg", "4c", 0.3834, 0.25, 0.7377], ["C", "4c", 0.1186, 0.25, 0.4255], ["N", "4c", 0.0181, 0.25, 0.3697], ["N", "4c", 0.0193, 0.25, 0.8871], ["N", "4c", 0.2216, 0.25, 0.4768], ["N", "4c", 0.2438, 0.25, 0.2022]], "relaxed_in": "r²SCAN", "starting_structure": "a calculated one from the Alexandria database"}, "ground_state": {"method": "r²SCAN", "program": "dft", "energy_above_hull_meV_per_atom": 77, "magnetic_order": "none"}, "notes_on_the_results": {"notes": ["Without the coupling, neither edge is a threefold level that lies clear of the other bands, so no split-off energy is given."]}, "run_times": {"this_property": ["r²SCAN+SOC single point with band energies (36 atoms, 24 k-points, with a search for the band edges over many further k-points): 47 s on 16 vCPUs (AMD EPYC)."]}}